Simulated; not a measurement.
{"formula": "Cu3Ag", "space_group": "I4/mmm", "property": "orbital make-up of the electronic states", "method": {"name": "r²SCAN, with Löwdin's projections of the states", "program": "our DFT code", "known_error": "In our tests on 61 crystals, our DFT code and VASP agreed within 0.05 eV on a centre and 1 point on a share nine times in ten, but another choice of orbitals often changes a share by 10 to 60% of itself, and typically moves a centre by 0.1 eV, or by 0.3 for an early metal's d and 0.7 for a metal's p."}, "notes": ["Our DFT code projects the states on free atoms' orbitals, made orthogonal by Löwdin's method, and our own script averages over energy, so counts and shares are approximate.", "A shell's centre is the mean energy of the middle 80% of its filled states, over all its element's atoms, and its marks are the means around their 10% and 90% points. Its count includes its share of the bonds, so a formally empty shell has one too.", "Energies are from the Fermi level, and states are counted down to −12 eV. A shell may have gaps between its marks, so its centre is a mean and needn't be a level. Weight in a distant band can pull a mark far out, and the centre too.", "Densities of states are of both spins, and are converged to about 5%, except beside narrow peaks and in dips. Those at the Fermi level are averaged over about 0.1 eV, so beside a steep edge they take in its tail."], "caution": "Some of these results are doubtful; see the notes after them.", "structure": {"cell": {"a": 3.722, "c": 7.471}, "sites": [["Cu", "2a", 0, 0, 0], ["Cu", "4d", 0, 0.5, 0.25], ["Ag", "2b", 0, 0, 0.5]], "relaxed_in": "r²SCAN", "starting_structure": "a calculated one from the Open Quantum Materials Database"}, "values": {"filled_shells": {"Cu 3d": {"electrons_per_atom": 9.8, "centre_eV": -2.77, "lower_mark_eV": -4.3, "upper_mark_eV": -1.8}, "Ag 4d": {"electrons_per_atom": 9.8, "centre_eV": -5.44, "lower_mark_eV": -6.3, "upper_mark_eV": -2.9}}, "states_at_the_fermi_level_per_eV_per_atom": 0.28, "mean_states_per_eV_per_atom_in_ranges_from_the_fermi_level": {"−1.5 to 0 eV": 0.31, "−0.3 to 0 eV": 0.28, "0 to 0.3 eV": 0.28, "0 to 1.5 eV": 0.26}, "shares_at_the_fermi_level_percent": {"Cu 3d": 24, "Ag 4d": 5, "the rest": 71}, "states_at_the_fermi_level_per_eV_per_atom_of_its_element": {"Cu 3d": 0.091, "Ag 4d": 0.056}}, "ground_state": {"method": "r²SCAN", "program": "our DFT code", "energy_above_hull_meV_per_atom": 102, "magnetic_order": "none"}, "notes_on_the_results": {"notes": ["Within 1.5 eV of the Fermi level the density of states, per eV and atom and averaged over about 0.1 eV, is highest (0.42) at the lower end of that range. Within 1.5 eV of the Fermi level it is lowest (0.25) at +1.35 eV.", "The rest of the states lies in shells that aren't named, such as most elements' outer s, or in no orbital, as between the atoms. At the Fermi level it is so large that the named shells are a poor description. Most metals' empty p shells aren't projected on, so their neighbours' counts and shares take in part of that weight.", "The remaining notes are on the crystal's structure and ground state.", "Another structure of this formula, one from OQMD in space group P4/nmm, lies 44 meV per atom below the crystal."]}, "run_times": {"this_property": ["Our DFT code, r²SCAN single point with density of states (4 atoms, 11×11×11 k-mesh, 20×20×20 k-mesh for the density of states): 48 s on 4 vCPUs (Intel Xeon)."]}}